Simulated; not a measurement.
{"formula": "Ca3InP3", "space_group": "Pnma", "property": "point defect", "of": {"defect": "In on Ca's site", "site": ["Ca", "4c", 0.2698, 0.25, 0.2896]}, "method": {"name": "DD-RSH-CAM supercell at one k-point, with the atoms held where r²SCAN left them after a search in PBEsol, and corrected for its size", "program": "VASP 6.6.1, with our DFT code for the band gap and the permittivities, and pydefect 0.10.1 for the correction"}, "notes": ["VASP then ran DD-RSH-CAM on four of the defect's structures and on the perfect cell, with the atoms held. Those are the states that were stable in r²SCAN or might become so, and the hybrid hasn't tested any other charge. The valence-band top is the perfect cell's highest level, moved by r²SCAN's step from its k-point to the true top, and the gap of 1.8 eV is DD-RSH-CAM's by our DFT code. DD-RSH-CAM's share of exact exchange falls from 100% at short range to 12% at long range, which is the inverse of the crystal's electronic permittivity, and is half way between at 0.4 Å.", "Only the nearest neighbours are listed, so longer bonds may be left out.", "The remaining notes are on the crystal's structure and ground state.", "The gap in r²SCAN is typically 20 to 30% too narrow, by our tests."], "caution": "Some of these results are doubtful; see the notes after them.", "structure": {"cell": {"a": 12.064, "b": 4.145, "c": 13.512}, "sites": [["Ca", "4c", 0.0665, 0.25, 0.1016], ["Ca", "4c", 0.2698, 0.25, 0.2896], ["Ca", "4c", 0.3471, 0.25, 0.0053], ["In", "4c", 0.0508, 0.25, 0.7], ["P", "4c", 0.0511, 0.25, 0.367], ["P", "4c", 0.1028, 0.25, 0.8865], ["P", "4c", 0.2526, 0.25, 0.6287]], "relaxed_in": "r²SCAN", "starting_structure": "a calculated one from the Materials Project"}, "values": {"host_band_gap_eV": 1.82, "stable_charges": [1, 0, -1], "further_charges_may_be_stable": true, "transition_levels": [{"charges": "+1/0", "above_valence_band_eV": 1.34, "below_conduction_band_eV": 0.48}, {"charges": "0/-1", "above_valence_band_eV": 1.51, "below_conduction_band_eV": 0.31}]}, "ground_state": {"method": "r²SCAN", "program": "our DFT code", "energy_above_hull_meV_per_atom": 0, "magnetic_order": "none"}, "notes_on_the_results": {"notes": ["Charges from +1 to −1 were calculated, in a supercell of 84 atoms whose images lie 12.1 Å apart. There, at one mean-value k-point, away from Γ, VASP relaxed 13 defect structures with PBEsol, and then, with r²SCAN, the best at each charge that the defect held. A relaxation stops, often at its first step in the second functional, once it is predicted to gain under 4 meV more in the first or 8 meV in the second, and that gain is counted. One that runs out of steps may have up to 50 meV left. The size correction (after Kumagai and Oba) uses a static permittivity of 16 to 22 by axis. Of three sites it is on the one that is lowest at a charge of +1, by 0.19 and 0.59 eV in PBEsol. Its other charges were started only there, and on another site its levels may differ.", "As the Fermi level rises through the gap, the defect's charge seems to go from +1 to 0, then −1. (+1/0) lies 1.34 eV above the valence-band top and 0.48 eV below the conduction-band bottom. (0/−1) lies 1.51 eV above the valence-band top and 0.31 eV below the conduction-band bottom.", "Counting from the valence-band top, the study from r²SCAN's energies, in HSE06's gap of 1.7 eV, has (+1/0) at 1.07 eV; (0/−1) unsettled at 1.53 eV. That puts (+1/0) 0.60 eV below HSE06's conduction-band bottom. That study's energy at a charge of 0 isn't plain r²SCAN's, whose self-interaction tends to spread a carrier. The trapped electron's energy is taken from its orbital, as calculated in the same structure without that carrier. Not all of that study's levels are settled.", "At a charge of +1, it has 5 P at 2.64 to 2.95 Å and 2 In at 3.29 Å, where Ca had 5 P at 2.84 to 3.02 Å and 2 In at 3.23 Å. At a charge of 0, with one unpaired electron and 44% of the atoms' spin on one In, it has 5 P at 2.73 to 3.15 Å and 2 In at 3.24 Å, where Ca had 5 P at 2.84 to 3.02 Å and 2 In at 3.23 Å. At a charge of −1, it has 5 P at 2.85 to 3.27 Å, 2 In at 3.19 Å and 1 Ca at 3.34 Å, where Ca had 5 P at 2.84 to 3.02 Å, 2 In at 3.23 Å and 1 Ca at 3.53 Å.", "With self-interaction taken out, the study in r²SCAN traps an electron 0.60 eV from the conduction-band bottom, at a charge of 0. Methods can differ by half an eV or more on such a carrier, even on one structure.", "The study in r²SCAN has these doubts, which the hybrid hasn't tested. A separate search, for the crystal's doping limits, found this defect lower, with a formation energy at the valence-band top of 2.32 eV at a charge of −1, though perhaps on another site. So a stable charge or a level may be missing or wrong here.", "The charge 0 is stable by only 0.08 eV, which is within this method's error, so it may not be stable at all."], "on_the_method": {"known_error": "This sort of defect wasn't checked systematically, but donors' levels deeper than 0.1 eV were 0.4 eV from measured ones on average, and anion vacancies' 0.2 eV."}}, "run_times": {"this_property": ["Our DFT code, r²SCAN DFPT permittivity and Born charges with their ground state (28 atoms, 40 k-points, 176-point k-mesh for the density and further k-points of its own for the field's response): 4.3 min on 16 vCPUs (AMD EPYC).", "Our DFT code, RPA@r²SCAN dielectric matrix at one q-point with its ground state (28 atoms, 2 k-points, 2,819 empty bands, 100 eV screening cutoff): 7.5 min on 16 vCPUs (Intel Xeon).", "Our DFT code, DD-RSH-CAM single point (28 atoms, 12 k-points): 3.7 min on 32 vCPUs (Intel Xeon).", "Our DFT code, DD-RSH-CAM's screened stand-in single point with band energies (28 atoms, 12 k-points, bands at 1 k-point): 3.7 min on 32 vCPUs (Intel Xeon).", "Our DFT code, r²SCAN single point (28 atoms, 20 k-points): 23 s on 4 vCPUs (Intel Xeon 6975P-C).", "Our DFT code, HSE06 single point with band energies (28 atoms, 12 k-points, bands at 1 k-point): 2.0 min on 32 vCPUs (Intel Xeon).", "Our DFT code, r²SCAN single point with band energies (28 atoms, 32 k-points, bands at 4 k-points): 13 s on 16 vCPUs (Intel Xeon).", "Our DFT code, r²SCAN DFPT Γ-point phonons, permittivity and Born charges with their ground state (28 atoms, 40 k-points, 176-point k-mesh for the density and further k-points of its own for the field's response): 7.5 min on 16 vCPUs (AMD EPYC).", "pydefect, finite-size charge corrections, 20 runs: 2 to 5 s each on 4 vCPUs (AMD EPYC), summing to 53 s.", "Its runs, timed or not, include those on the perfect crystal, and the semilocal search for the defect's structures."]}}